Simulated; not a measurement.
{"formula": "PtIrTe3", "space_group": "R-3m", "property": "orbital make-up of the electronic states", "method": {"name": "r²SCAN+rVV10, with Löwdin's projections of the states", "program": "our DFT code", "known_error": "In our tests on 61 crystals, our DFT code and VASP agreed within 0.05 eV on a centre and 1 point on a share nine times in ten, but another choice of orbitals often changes a share by 10 to 60% of itself, and typically moves a centre by 0.1 eV, or by 0.3 for an early metal's d and 0.7 for a metal's p."}, "notes": ["Our DFT code projects the states on free atoms' orbitals, made orthogonal by Löwdin's method, and our own script averages over energy, so counts and shares are approximate.", "A shell's centre is the mean energy of the middle 80% of its filled states, over all its element's atoms, and its marks are the means around their 10% and 90% points. Its count includes its share of the bonds, so a formally empty shell has one too.", "Energies are from the Fermi level, and states are counted down to −12 eV, or −17 for Te 5s and Te 5p. A shell may have gaps between its marks, so its centre is a mean and needn't be a level. Weight in a distant band can pull a mark far out, and the centre too.", "Densities of states are of both spins, and are converged to about 5%, except beside narrow peaks and in dips. Those at the Fermi level are averaged over about 0.1 eV, so beside a steep edge they take in its tail.", "The rest of the states lies in shells that aren't named, such as most elements' outer s, or in no orbital, as between the atoms. Most metals' empty p shells aren't projected on, so their neighbours' counts and shares take in part of that weight.", "These states are calculated without spin–orbit coupling, which would split Ir 5d, Pt 5d and Te 5p."], "structure": {"cell": {"a": 3.957, "c": 52.518}, "sites": [["Pt", "6c", 0, 0, 0.1527], ["Ir", "6c", 0, 0, 0.0514], ["Te", "6c", 0, 0, 0.2564], ["Te", "6c", 0, 0, 0.3586], ["Te", "6c", 0, 0, 0.4623]], "relaxed_in": "r²SCAN+rVV10", "starting_structure": "a calculated one, made by putting other elements into a structure from the Materials Project or the Crystallography Open Database and relaxing it with the learned potential PET-OMat"}, "values": {"filled_shells": {"Pt 5d": {"electrons_per_atom": 8.9, "centre_eV": -3.45, "lower_mark_eV": -5.6, "upper_mark_eV": -1.6}, "Ir 5d": {"electrons_per_atom": 8.1, "centre_eV": -2.71, "lower_mark_eV": -5.1, "upper_mark_eV": -0.9}, "Te 5s": {"electrons_per_atom": 1.9, "centre_eV": -11.64, "lower_mark_eV": -12.9, "upper_mark_eV": -6.6}, "Te 5p": {"electrons_per_atom": 4.0, "centre_eV": -3.53, "lower_mark_eV": -6.1, "upper_mark_eV": -0.6}}, "states_at_the_fermi_level_per_eV_per_atom": 0.53, "mean_states_per_eV_per_atom_in_ranges_from_the_fermi_level": {"−1.5 to 0 eV": 0.72, "−0.3 to 0 eV": 0.61, "0 to 0.3 eV": 0.44, "0 to 1.5 eV": 0.27}, "shares_at_the_fermi_level_percent": {"Te 5p": 66, "Ir 5d": 17, "Pt 5d": 9, "Te 5s": 2, "the rest": 6}, "states_at_the_fermi_level_per_eV_per_atom_of_its_element": {"Pt 5d": 0.23, "Ir 5d": 0.46, "Te 5s": 0.018, "Te 5p": 0.58}}, "ground_state": {"method": "r²SCAN+rVV10", "program": "our DFT code", "energy_above_hull_meV_per_atom": 50, "magnetic_order": "none"}, "notes_on_the_results": {"notes": ["Within 1.5 eV of the Fermi level the density of states, per eV and atom and averaged over about 0.1 eV, is highest (0.91) at the lower end of that range. Within 1.5 eV of the Fermi level it is lowest (0.16) at +1.15 eV."]}, "run_times": {"this_property": ["Our DFT code, r²SCAN+rVV10 single point with density of states (10 atoms, 10×10×10 k-mesh, 19×19×19 k-mesh for the density of states): 87 s on 16 vCPUs (AMD EPYC)."]}}